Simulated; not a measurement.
{"formula": "SrIn2GeSi", "space_group": "P3m1", "property": "orbital make-up of the electronic states", "method": {"name": "r²SCAN, with Löwdin's projections of the states", "program": "our DFT code", "known_error": "In our tests on 61 crystals, our DFT code and VASP agreed within 0.05 eV on a centre and 1 point on a share nine times in ten, but another choice of orbitals often changes a share by 10 to 60% of itself, and typically moves a centre by 0.1 eV, or by 0.3 for an early metal's d and 0.7 for a metal's p."}, "notes": ["Our DFT code projects the states on free atoms' orbitals, made orthogonal by Löwdin's method, and our own script averages over energy, so counts and shares are approximate.", "A shell's centre is the mean energy of the middle 80% of its filled states, over all its element's atoms, and its marks are the means around their 10% and 90% points. Its count includes its share of the bonds, so a formally empty shell has one too.", "Energies are from the Fermi level, and states are counted down to −17 eV. A shell may have gaps between its marks, so its centre is a mean and needn't be a level. Weight in a distant band can pull a mark far out, and the centre too.", "Densities of states are of both spins, and are converged to about 5%, except beside narrow peaks and in dips. Those at the Fermi level are averaged over about 0.1 eV, so beside a steep edge they take in its tail.", "The rest of the states lies in shells that aren't named, such as most elements' outer s, or in no orbital, as between the atoms. Most metals' empty p shells aren't projected on, so their neighbours' counts and shares take in part of that weight.", "The empty d shell of Sr is projected on for the shares, and not for the counts.", "The d shell of Sr is wide enough to take in part of the neighbours' states, so its weight at the Fermi level can be too high.", "These states are calculated without spin–orbit coupling, which would split In 5p."], "values": {"filled_shells": {"In 5s": {"electrons_per_atom": 1.0, "centre_eV": -6.34, "lower_mark_eV": -10.0, "upper_mark_eV": -3.4}, "In 5p": {"electrons_per_atom": 1.9, "centre_eV": -4.21, "lower_mark_eV": -9.1, "upper_mark_eV": -1.4}, "Ge 4s": {"electrons_per_atom": 1.4, "centre_eV": -8.4, "lower_mark_eV": -10.3, "upper_mark_eV": -4.1}, "Ge 4p": {"electrons_per_atom": 3.3, "centre_eV": -2.52, "lower_mark_eV": -5.7, "upper_mark_eV": -0.9}, "Si 3p": {"electrons_per_atom": 3.3, "centre_eV": -2.64, "lower_mark_eV": -5.8, "upper_mark_eV": -0.9}}, "states_at_the_fermi_level_per_eV_per_atom": 0.081, "mean_states_per_eV_per_atom_in_ranges_from_the_fermi_level": {"−1.5 to 0 eV": 0.37, "−0.3 to 0 eV": 0.081, "0 to 0.3 eV": 0.094, "0 to 1.5 eV": 0.32}, "shares_at_the_fermi_level_percent": {"Ge 4p": 30, "Si 3p": 26, "In 5s": 14, "In 5p": 12, "Sr 4d": 9, "Ge 4s": 2, "the rest": 7}, "states_at_the_fermi_level_per_eV_per_atom_of_its_element": {"Sr 4d": 0.036, "In 5s": 0.027, "In 5p": 0.025, "Ge 4s": 0.007, "Ge 4p": 0.12, "Si 3p": 0.1}}, "structure": {"cell": {"a": 4.473, "c": 7.616}, "sites": [["Sr", "1a", 0, 0, 0], ["In", "1b", "1/3", "2/3", 0.3595], ["In", "1c", "2/3", "1/3", 0.636], ["Ge", "1b", "1/3", "2/3", 0.7468], ["Si", "1c", "2/3", "1/3", 0.2606]], "relaxed_in": "r²SCAN", "starting_structure": "a calculated one from the Open Quantum Materials Database"}, "ground_state": {"method": "r²SCAN", "program": "our DFT code", "energy_above_hull_meV_per_atom": 62, "magnetic_order": "none"}, "notes_on_the_results": {"notes": ["Within 1.5 eV of the Fermi level the density of states, per eV and atom and averaged over about 0.1 eV, is highest (0.75) at −1.40 eV. It stays above half of that from −2.33 to −0.88 eV, which reaches beyond those 1.5 eV. Within 1.5 eV of the Fermi level it is lowest (0.068) at −0.05 eV."]}, "run_times": {"this_property": ["Our DFT code, r²SCAN single point with density of states, 2 runs (5 atoms, 405 k-points, 2,601-point k-mesh for the density of states): 53 to 56 s each on 4 vCPUs (AMD EPYC).", "Of these, the runs added for the analysis of the shells (methods run: r²SCAN) used 3.5 vCPU-minutes.", "Of these, the runs added for the analysis of the Fermi level (methods run: r²SCAN) used 3.7 vCPU-minutes.", "A calculation may also rest on runs that weren't added for it."]}}